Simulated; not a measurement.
{"formula": "NbP", "space_group": "I4_1md", "property": "dilute substitutional solute", "of": {"solute": "Ti"}, "method": {"name": "r²SCAN supercell, relaxed in a fixed cell and corrected for its strain", "program": "dft", "known_error": "In pure non-magnetic metals, plain r²SCAN missed 22 measured heats of solution by 0.13 eV on average and up to 0.5, 32 changes of volume by 0.6 Å³ and up to 3.8, with transition metals' the worst, and 18 bindings with a vacancy by 0.07 eV and up to 0.2, and all three heats at saturation were 0.3 to 0.7 eV too high; no compound was checked."}, "notes": ["One atom of Ti took the place of one of Nb or P in a supercell of 48 atoms that repeats every 9.4 Å, and the atoms were relaxed in the fixed cell. Each of two unlike sites was calculated.", "No site between the atoms was calculated. Each relaxation kept its starting symmetry, so a lower form with less would have been missed. Zero-point motion and the entropy of vibrations are left out."], "caution": "Some of these results are doubtful; see the notes after them.", "structure": {"cell": {"a": 3.34, "c": 11.449}, "sites": [["Nb", "4a", 0, 0, 0], ["P", "4a", 0, 0, 0.4171]], "relaxed_in": "r²SCAN", "starting_structure": "a calculated one from the Materials Project"}, "values": {"replaces": "Nb", "heat_of_solution_from_its_element_eV": -2.08, "chemical_potential_of_the_replaced_atom_for_that_heat_from_its_element_eV": -2.11, "heat_of_solution_at_saturation_eV": 0.45, "change_of_volume_Å3_per_solute_atom": -0.9}, "ground_state": {"method": "r²SCAN", "program": "dft", "energy_above_hull_meV_per_atom": 0, "magnetic_order": "none"}, "notes_on_the_results": {"notes": ["Its heat of solution on Nb is −2.08 eV, counted from ω-Ti (space group P6/mmm, lower in r²SCAN than its usual form), so dissolving it gives off heat. That is for the growth of the host that favours the solute most, with a chemical potential, counted from the element at 0 K, of −2.11 eV for Nb, in equilibrium with solid NbP₂ from the Materials Project. It would be 3.10 eV on P, in the growth that favours each. At saturation the heat on Nb is 0.45 eV, with chemical potentials, counted from the elements at 0 K, of −2.53 eV for Ti and −2.11 eV for Nb, in equilibrium with solid TiP from the Materials Project. The higher that is, the less dissolves.", "Relaxing moves the nearest atoms: 6 P by 0.02 Å inwards on average. By the cell's stress and the host's bulk modulus, each atom of Ti would shrink the crystal by 0.9 Å³, or 6% of a mean atom's volume. The Ti has next to no moment.", "Only the neutral solute was calculated. The host's bands only touch or overlap slightly, so the real crystal may have a gap, and a charged solute may then cost less.", "The remaining notes are on the crystal's structure and ground state.", "The ground state's bands, in r²SCAN, touch or overlap only slightly, and that functional can close a real gap."]}, "run_times": {"this_property": ["Choice of a supercell: 3 s on 16 vCPUs (AMD EPYC).", "r²SCAN single point, 7 runs: from 11 s (4 atoms, 2,304 k-points) to 1.9 min (48 atoms, 192 k-points) on 16 vCPUs (AMD EPYC), summing to 6.2 min.", "r²SCAN relaxation in a fixed cell, 4 runs (48 atoms, 3×3×3 k-mesh): from 28 s (4 steps) to 77 s (11 steps) on 16 vCPUs, summing to 3.0 min.", "Together these used 2.5 vCPU-hours.", "Its runs, timed or not, include those on the perfect crystal, but not any shared ones behind its elements' energies and its competing phases."]}}